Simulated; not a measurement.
{"formula": "Fe4OF7", "space_group": "Cm", "property": "refractive index and optical absorption", "method": {"name": "r²SCAN+U by independent particles, moved to HSE06's gap, without excitons, local fields, phonons or spin–orbit coupling", "program": "dft", "known_error": "We have no test on magnets, and in our tests on 54 other crystals with direct gaps over 1.2 eV, it missed the refractive index measured below the gap by 3% on average."}, "notes": ["In a magnet one shift for all transitions is crude, and those within an ion's own shell, which colour many such crystals, are missing.", "The onsets share the error of HSE06's gap. In our tests on 44 magnetic insulators of 3d metals, HSE06 missed the measured gap, mostly an edge of absorption, by 0.7 eV on average, and was usually too wide.", "Coordinates of k are in the reciprocal axes of the conventional cell.", "The remaining notes are on the crystal's structure and ground state.", "In our tests on five chlorides and bromides, the gap in r²SCAN with a U was up to 1.5 eV too narrow. We have tested no fluoride, whose gap may be several eV too narrow.", "r²SCAN+U can choose the wrong magnetic order, or give one to a crystal that really has none.", "With a U, an order of the d orbitals can distort a crystal far more than it really does."], "structure": {"cell": {"a": 9.192, "b": 6.709, "c": 6.48, "beta": 134.15}, "sites": [["Fe", "2a", 0, 0, 0], ["Fe", "2a", 0.0039, 0, 0.529], ["Fe", "2a", 0.4638, 0, 0.2168], ["Fe", "2a", 0.4997, 0, 0.7562], ["O", "2a", 0.1749, 0, 0.9153], ["F", "2a", 0.1897, 0, 0.4617], ["F", "2a", 0.7747, 0, 0.5107], ["F", "2a", 0.8034, 0, 0.0786], ["F", "4b", 0.4855, 0.2025, 0.4922], ["F", "4b", 0.4864, 0.2044, 0.9885]], "relaxed_in": "r²SCAN+U (U = 2.5 eV on Fe)", "starting_structure": "a calculated one from the Alexandria database"}, "values": {"refractive_index_at_long_wavelengths": 1.68, "electronic_permittivity": 2.83, "refractive_index_at_589_nm": 1.74, "refractive_index_at_589_nm_by_polarisation": {"along b": 1.63, "at 5° from a": 1.68, "nearly perpendicular to the ab plane": 1.89}, "birefringence_at_long_wavelengths": 0.186, "birefringence_at_589_nm": 0.262, "abbe_number": null, "onset_of_direct_absorption_at_1_per_μm_eV": 3.09, "onset_above_band_gap_eV": 1.24, "onset_of_direct_absorption_at_10_per_μm_eV": 3.21, "direct_absorption_at_589_nm_per_μm": 0, "efficiency_of_an_ideal_solar_cell_0.5_μm_thick_by_direct_absorption_percent": 1.9}, "ground_state": {"method": "r²SCAN+U", "program": "dft", "energy_above_hull_meV_per_atom": 33, "magnetic_order": "ferrimagnetic"}, "notes_on_the_results": {"notes": ["Every transition is moved up by 0.94 eV, which makes the least direct gap 3.05 eV, as in HSE06. The band gap in HSE06 is 1.86 eV, and without a phonon or the flip of a spin nothing is absorbed between the two.", "The transition across r²SCAN+U's least direct gap, at the zone-boundary point k = (0, 0, 0.5), is forbidden or nearly so: its Kane energy 2|p|²/m is under 0.01 eV. No transition at that point up to 3.0 eV higher has a mean Kane energy of 1 eV.", "Some polarisation reaches 1 per μm at 3.08 eV, and at 3.28 eV all of them do, a spread of 0.20 eV. The first polarisation lies nearly perpendicular to the ab plane and the last along b, 90° apart.", "Up to 10 eV, the mean ε₂, smoothed by 0.1 eV, has 5 peaks, of which the lowest in energy and the most prominent are 1.5 at 3.3 eV, 1.2 at 4.2 eV, 1.3 at 5.2 eV and 1.0 at 7.4 eV.", "The mean index rises by 0.0590 from 656 to 486 nm, for an Abbe number of 12.5, which doesn't count, since with the flip of a spin the crystal could absorb some of that light across its band gap.", "Sunlight (AM1.5G) offers 18.1 mA/cm² above the band gap of 1.86 eV, of which a film 500 nm thick on a mirror, with no reflection at its front, absorbs 1.4 by direct transitions. With only the radiative loss of a perfect absorber with that gap, a film's efficiency would be 1.9%.", "The remaining notes are on the crystal's structure and ground state.", "The crystal's relaxation began in space group Imm2 with 12 atoms in the primitive cell, and didn't keep that symmetry."]}, "run_times": {"this_property": ["HSE06 single point with band energies (12 atoms, 60 k-points, bands at 5 k-points, spin-polarised): 95 s on 16 vCPUs (Intel Xeon).", "r²SCAN+U single point with independent-particle optics (12 atoms, 256 k-points, 117 bands, k·p interpolation between the k-points, spin-polarised): 65 s on 16 vCPUs (Intel Xeon).", "r²SCAN+U single point with independent-particle optics (12 atoms, 256 k-points, 1 k-point for the optics, 37 empty bands, spin-polarised): 79 s on 16 vCPUs (Intel Xeon).", "Together these used 64 vCPU-minutes."]}}